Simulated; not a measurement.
{"formula": "CuInTe2", "space_group": "I-42d", "property": "self-trapping of a carrier as a small polaron", "of": {"carrier": "hole"}, "method": {"name": "r²SCAN+rVV10 supercell at one k-point, searched from several distortions in PBEsol, with the carrier's self-interaction avoided by taking its energy from an orbital of the distorted, neutral cell and its forces from a run with a twentieth of it", "program": "VASP 6.6.1, with our DFT code for the permittivities", "known_error": "In 34 cases in oxides and halides, of which only three were free holes, it agreed with measurement on whether a carrier traps itself."}, "notes": ["A starting distortion around a single atom was calculated for Cu and Te, and for no other element.", "The values leave out spin–orbit coupling.", "The remaining notes are on the crystal's structure and ground state.", "The ground state's two gaps alone don't show whether spin–orbit coupling has inverted the bands.", "r²SCAN+rVV10 puts Cu's and Ag's filled d levels too high, so such a compound's gap is typically 0.6 to 1.1 eV too narrow, and can close.", "With spin–orbit coupling a gap in r²SCAN+rVV10 is usually too narrow, unless the bands are inverted, so it needn't be nearer the real one than the gap without."], "values": {"trapping_energy_eV": 0.0}, "structure": {"cell": {"a": 6.197, "c": 12.416}, "sites": [["Cu", "4a", 0, 0, 0], ["In", "4b", 0, 0, 0.5], ["Te", "8d", 0.2157, 0.25, 0.125]], "relaxed_in": "r²SCAN+rVV10", "starting_structure": "a measured one from the Crystallography Open Database"}, "ground_state": {"method": "r²SCAN+rVV10", "program": "our DFT code", "energy_above_hull_meV_per_atom": 0, "magnetic_order": "none"}, "notes_on_the_results": {"notes": ["The supercell has 48 atoms, and its images lie 11.6 Å apart. In that cell, at one mean-value k-point, away from Γ, VASP relaxed four starting distortions with PBEsol, in which none bound the hole, and then the likeliest of them with r²SCAN+rVV10. In r²SCAN+rVV10, at that k-point, the undistorted cell's highest filled orbital is 52% on Cu and 43% on Te, counting only what lies within spheres about the atoms.", "No self-trapped hole was found. From the likeliest starting structure it spread too far to count as localised in both functionals, even when the forces that it exerts on the atoms were artificially increased. So the trapping energy is given as 0. A large polaron, wider than the cell, isn't ruled out."]}, "run_times": {"this_property": ["Our DFT code, r²SCAN single point, 2 runs (8 atoms): 7 s (36 k-points) and 10 s (144 k-points) on 4 vCPUs (AMD EPYC).", "Our DFT code, r²SCAN single point with band energies, 2 runs (8 atoms, 5×5×5 k-mesh): 11 s (bands at 3 k-points) and 18 s (bands at 61 k-points) on 4 vCPUs (AMD EPYC).", "Our DFT code, r²SCAN DFPT permittivity and Born charges with their ground state (8 atoms, 32 k-points): 6.4 min on 4 vCPUs (AMD EPYC).", "Our DFT code, r²SCAN DFPT Γ-point phonons with their ground state (8 atoms, 32 k-points): 18 min on 4 vCPUs (AMD EPYC)."]}}